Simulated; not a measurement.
{"formula": "Rh2Pt9Cu", "space_group": "P4/mmm", "property": "relaxed structure and formation energy", "method": {"name": "r²SCAN", "program": "dft", "known_error": "On alloys and other crystals with few anions or none in our tests, it missed measured formation enthalpies by 0.05 eV per atom and volumes by 1.5% on average. Its competing phases and elements may have used any of our builds. Put on one zero, their energies agreed within 0.13 meV per atom in nine of ten, but about one magnetic run in fifty ended in another state."}, "notes": ["A learned potential took the relaxation's first steps, and DFT finished it. No distortion of lower symmetry was looked for, except any that an order of spins or orbitals brings, so the crystal may be unstable against one.", "The values with spin–orbit coupling rest on a further run, with no atom moved and the spins started along c. All the others leave it out.", "The hull is built from a list of measured and predicted phases of these elements, in the same method. Most of those were relaxed by a learned potential and then loosely by DFT, which in a few left the potential's cell as it was.", "In our tests the cohesive energies of 22 transition metals missed by 0.4 eV per atom on average, and a compound carries its elements' errors in proportion.", "The states at the Fermi level are averaged over about 0.1 eV.", "A label such as Pt1 counts that element's sites, in the structure's order.", "The formation energy is relative to fcc Rh, fcc Pt and fcc Cu.", "Our list of phases has no other structure of this formula, so none was compared.", "The magnetic orders were compared without spin–orbit coupling, which is strong on Rh, and can change which is lowest."], "caution": "Some of these results are doubtful; see the notes after them.", "structure": {"cell": {"a": 3.891, "c": 11.7}, "sites": [["Rh", "2g", 0, 0, 0.3347], ["Pt", "1c", 0.5, 0.5, 0], ["Pt", "2e", 0, 0.5, 0.5], ["Pt", "2h", 0.5, 0.5, 0.3297], ["Pt", "4i", 0, 0.5, 0.1632], ["Cu", "1a", 0, 0, 0]], "relaxed_in": "r²SCAN", "before_relaxation": {"source": "a calculated one from the Alexandria database", "space_group": "P4/mmm", "cell": {"a": 3.925, "c": 11.834}, "sites": [["Rh", "2g", 0, 0, 0.3356], ["Pt", "1c", 0.5, 0.5, 0], ["Pt", "2e", 0, 0.5, 0.5], ["Pt", "2h", 0.5, 0.5, 0.3294], ["Pt", "4i", 0, 0.5, 0.1633], ["Cu", "1a", 0, 0, 0]]}}, "values": {"formation_energy_eV_per_atom": -0.053, "energy_above_hull_meV_per_atom": 12, "cohesive_energy_eV_per_atom": 5.54, "band_gap_eV": 0.0, "states_at_fermi_level_per_eV_per_atom": 1.33, "unenhanced_sommerfeld_coefficient_mJ_per_K2_per_mol_of_atoms": 3.13, "density_g_per_cm3": 18.99, "volume_Å3_per_atom": 14.76, "magnetic_order": "antiferromagnetic", "kind_of_order_is_decided_in_this_method": true, "net_moment_μB_per_formula_unit": 0.0, "formation_energy_with_spin_orbit_eV_per_atom": -0.056, "band_gap_with_spin_orbit_eV": 0.0, "states_at_fermi_level_with_spin_orbit_per_eV_per_atom": 1.38, "dimensions_of_bonding": 3, "is_polar": false, "nearest_neighbours_Å": {"Pt–Cu": 2.73, "Pt–Pt": 2.73, "Rh–Pt": 2.74}, "neighbours": {"Rh": "12 Pt (4 at 2.74, 4 at 2.75 and 4 at 2.80 Å) [cuboctahedron]", "Pt1": "8 Pt at 2.73 Å and 4 Cu at 2.75 Å [cuboctahedron]", "Pt2": "4 Rh at 2.74 Å and 8 Pt (4 at 2.75 and 4 at 2.79 Å) [cuboctahedron]", "Pt3": "4 Rh at 2.75 Å and 8 Pt (4 at 2.75 and 4 at 2.79 Å) [cuboctahedron]", "Pt4": "8 Pt (2 at 2.73 and 6 at 2.75 Å), 2 Cu at 2.73 Å and 2 Rh at 2.80 Å [cuboctahedron]", "Cu": "12 Pt (8 at 2.73 and 4 at 2.75 Å) [cuboctahedron]"}, "shortest_distances_of_other_pairs_Å": {"Rh–Rh": 3.87, "Cu–Cu": 3.89, "Rh–Cu": 3.92}, "lowest_mixture_of_other_formulas": [{"formula": "RhPt2", "space_group": "Immm", "share_of_atoms": 0.5, "formation_energy_eV_per_atom": -0.028, "structure_is_from": "Alexandria"}, {"formula": "Pt7Cu", "space_group": "Fm-3m", "share_of_atoms": 0.333, "formation_energy_eV_per_atom": -0.082, "structure_is_from": "the Materials Project"}, {"formula": "Pt3Cu", "space_group": "Cmmm", "share_of_atoms": 0.167, "formation_energy_eV_per_atom": -0.141, "structure_is_from": "Alexandria"}], "energy_above_that_mixture_meV_per_atom": 12}, "notes_on_the_results": {"notes": ["DFT often gives a metal weak moments that the real one lacks, so this one's may not be real.", "Spin–orbit coupling takes its largest spin moment from 0.61 to 0.16 μB."]}, "run_times": {"relaxation_and_ground_state": ["The learned potential PET-MAD, first guess at the structure, which DFT may not use (12 atoms): 13 s on 4 vCPUs (AMD EPYC).", "r²SCAN single point, 11 runs (12 atoms): from 19 s (50 k-points, spin-polarised) to 78 s (256 k-points, spin-polarised, light settings) on 4 vCPUs (Intel Xeon), summing to 9.5 min.", "r²SCAN single point, 7 runs (spin-polarised): from 16 s (12 atoms, 486 k-points) to 52 s (24 atoms, 128 k-points, light settings) on 16 vCPUs, summing to 3.4 min.", "r²SCAN relaxation, 3 runs (12 atoms, 200 k-points, spin-polarised): from 21 s (4 steps) to 26 s (5 steps) on 16 vCPUs (AMD EPYC), summing to 68 s.", "r²SCAN single point with band energies (12 atoms, 486 k-points, bands at 126 k-points, spin-polarised): 51 s on 16 vCPUs (Intel Xeon).", "r²SCAN single point with density of states (12 atoms, 128 k-points, 1,024-point k-mesh for the density of states, spin-polarised): 26 s on 16 vCPUs (AMD EPYC).", "r²SCAN+SOC single point with density of states (12 atoms, 128 k-points, 1,024-point k-mesh for the density of states): 62 s on 16 vCPUs (AMD EPYC).", "Together these used 2.5 vCPU-hours."]}}